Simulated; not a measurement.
{"what": "the Cl 2p, As 3d and Al 2p XPS lines at a defect", "defect": "a dangling bond on As, backed by two Ga", "passivant": "Cl", "place": "0.7 Å into the GaAs from interface 1, the upper As-terminated (001) face of GaAs under Al₂O₃", "stack": "Al₂O₃ on As-terminated GaAs(001)", "model": "The clean cell has 242 atoms and is 11.3 × 11.3 Å in the plane. It repeats 19 Å of GaAs and 12 Å of amorphous Al₂O₃, with no vacuum. The cell is a periodic stack of 19 Å of GaAs(001), at its own r²SCAN lattice in the plane, and 12 Å of amorphous Al₂O₃, of about 3.1 g/cm³. The channel's two faces have 12 As–Al and 4 As–H bonds, and 4 As–As between their own atoms. The film has just enough oxygen to close every shell. The learned potentials NEP89 and PET-MAD melted the film and cooled it over about 110 ps, with restraints that kept the faces' chosen bonds, the layers and a small dipole, and kept it from crystallising. It was chosen from several such quenches for a clean gap and a weak field in the channel, in r²SCAN. r²SCAN made and undid 24 defects in it, to let it settle, and relaxed its atoms and its period. A real interface has many local structures, and this is only one model. Its faces' As was allowed to bond to the film's metal but not to O, which sets a large dipole. Eight As atoms there are threefold. In HSE06 the film's bands, and probably its defects' levels with them, lie 1.0 eV lower against the channel than on a cation-terminated (001) face, and the barrier for electrons is 0.4 eV in place of 1.4. Measured barriers are nearer the latter.", "method": "XPS binding energies by ΔSCF in VASP 6.6.1, with plane waves to 420 eV and PAW potentials, in the screened hybrid HSE06, the meta-GGA r²SCAN and the GGA PBEsol, each self-consistent. A binding energy is the total energy with one core electron taken from one atom, less the ground state's, with the atoms held. The valence electrons relax about the hole. The hole is spherical and has no spin, and the other core electrons are frozen, so there are no multiplets, spin–orbit splittings, satellites or widths. The structures were relaxed beforehand in our DFT code's HSE06. The runs have the one k-point (¼, ¼, ¼). The electron leaves the cell, and the hole's periodic images are removed by this study's own solution of Komsa and Pasquarello's model, with the layers' calculated optical permittivities. That leaves a lone hole at its nearest interface, with the thick layer on each side going on for ever, and with any layer of under 8.5 Å between them as it is. No layer has free carriers. The defect has the lowest form that a search found near its site, from starts that were built by rule or proposed by learned potentials. It's named as it was built, and its bonds show what it became. Only a few of the added and near atoms have a hole. Most near ones were picked for a bond to an added atom or for the largest change of their potential in our DFT code, so they aren't typical. Each charge has the spin that a search for lower electronic states found in our DFT code, and keeps it with the hole. Of the charges that stayed at the defect, those given are up to three that HSE06 has lowest as the Fermi level crosses the gap of GaAs, with the one at its top, and the neutral one of a bare O vacancy. None under −4 was tried, and those over +4 only for some impurities and added protons. The defect's own images are removed by that model too, with static permittivities, and its cell is lined up with the clean stack at the far atoms. The PAW files are Al_GW, As_GW, Cl_GW, Ga_d, H and O. VASP's warning from BRMIX comes once, as a charged cell's run starts from neutral atoms' densities, and is harmless there. Where mixing didn't settle, a run went on by direct minimisation, and any error from FEXCP is that first try's.", "known_errors": "Against measurements, this study's HSE06 values (r²SCAN's at metals) were off on average by 0.32 eV (28.4%) in 55 shifts of atoms at interfaces or defects (with the right sign in 50 of the 51 of 0.3 eV or more), 0.33 eV (12.1%) in 16 shifts between layers (with the right sign in 16 of the 16 of 0.3 eV or more) and 0.42 eV (42% of a typical shift of 1 eV) in 38 lines counted from another element's or from a metal's Fermi level. Our marks are 25% with nine right signs in ten for each of the first two groups, and 0.5 eV for the third. By those, the first misses. Without GeO₂'s values, whose miss led us to change Ge's PAW file, the first group was 0.29 eV (26.6%) off, and the first misses. 49 more measured values have no calculated one. A measured peak's assignment to a bonding is itself often inferred, and some were measured on another shell, as Ga's and Ge's 3d. Of the shifts in the first two groups, As's 2 were 0.53 eV (54%) off. As a test of the frozen core, HSE06's shifts between gas molecules were set against all-electron ΔSCF in PySCF: Cl 2p was, on average over 2 shifts, 0.04 eV (4%) too large; As 3d was, in one shift, 0.16 eV (4%) too large; Al 2p was, on average over 2 shifts, 0.15 eV (12%) off. In r²SCAN, a cell of twice the area moved six shifts in three clean stacks by up to 0.04 eV (4% of a shift of 1 eV), and a 4 × 4 mesh of k-points by up to 0.01. A shift between two layers includes this model's interface dipole. Its error can only be judged from the band offsets, which have the functional's own error too. In our DFT code's HSE06 its barrier for holes from GaAs into amorphous Al₂O₃, as a mean over its interfaces, is 1.01 eV (36%) over the median of 3 laboratories' measurements, which span 0.7 eV. Over this study's defects the size checks average 0.02, 0.03 and 0.07 eV at charges 0, ±1 and ±2 (about 9, 3 and 6% of the initial-state changes), though far-reaching forms have none. At ±3 and ±4, where few have one, the correction for the defect's images averages 0.4 eV (25%). No higher charge has one, so those are the least sure. ", "notes": ["With the defect in charge 0, the defect has rebonded, and left the site at which it was built; the passivant has left the defect's own atoms, and bonds to Al134.", "No value is given where the far atoms' levels don't move as a lone hole would move them, so that its images can't be removed. That is so in PBEsol for Al207 in the clean stack."], "conventions": "A shift is positive where the binding energy is higher, and counts from a layer's mean line in the clean stack: As 3d from that of the GaAs and Al 2p from that of the amorphous Al₂O₃. A mean line is that of the layer's regular inner atoms, with their mean initial state and the mean screening of up to three of them. A shift's initial-state part is that of the core's Kohn–Sham level in the ground state, and its final-state part is the rest, which comes from how the hole is screened. Each binding energy is calculated as a difference from the same line in a gas, and put on an absolute scale by the measured Cl 2p₃/₂ at 207.22 eV in HCl (as given in Jolly, Lawrence Berkeley Laboratory report LBL-2565, 1974, on an old scale that is probably about 0.2 eV low) and Al 2p at 79.33 eV in Al(C₅H₇O₂)₃ (as given in Schaaf, Lawrence Berkeley Laboratory preprint LBL-4176, 1975, on an old scale that is probably about 0.2 eV low). A shift uses no measured value. The valence edge of GaAs is its bulk's, at the layer's middle in the clean stack, in each functional's own bands, and a crystal's includes spin–orbit coupling. Its distance from this cell's last filled level is our DFT code's, with r²SCAN's for PBEsol. A measurement from the Fermi level is higher by that level's height over the edge. An IAO charge is an atom's charge in our DFT code's intrinsic atomic orbitals, in HSE06, without the hole. Atoms keep their numbers in the clean stack. A depth counts from the plane that divides two layers, which an interface's own atoms can lie on either side of. Interface 1 is the upper As-terminated (001) face of GaAs under Al₂O₃. Interface 2 is the lower As-terminated (001) face of GaAs under Al₂O₃. Added atoms follow the last. A change is an atom's binding energy with the defect, less its own in the clean stack. Places in Å count from the defect's centre, with z across the layers.", "mean_lines_of_the_clean_stack": [{"line": "As 3d", "layer": "GaAs", "inner_atoms": 40, "of_which_a_hole_counts_in_the_mean": 1, "shift_eV": "the zero", "As 3d binding energy from the valence edge of GaAs, less that of gaseous AsH₃ from the vacuum, eV": {"HSE06": -8.4, "r²SCAN": -8.28, "PBEsol": -7.96}, "standard_deviation_of_their_initial_state_shifts_in_PBEsol_eV": 0.05, "slope_of_the_layer's_initial_state_shifts_along_z_in_PBEsol_eV_per_nm": -0.04, "part of the line that is screening by the other layers, in the continuum model, eV": 0.02}, {"line": "Al 2p", "layer": "amorphous Al₂O₃", "inner_atoms": 25, "of_which_a_hole_counts_in_the_mean": 3, "shift_eV": "the zero", "Al 2p binding energy from the valence edge of GaAs, eV": {"HSE06": 75.7, "r²SCAN": 75.87, "PBEsol": 75.88}, "standard_deviation_of_their_initial_state_shifts_in_PBEsol_eV": 0.4, "slope_of_the_layer's_initial_state_shifts_along_z_in_PBEsol_eV_per_nm": -0.08, "part of the line that is screening by the other layers, in the continuum model, eV": -0.16}], "the_same_atoms_in_the_clean_stack": [{"atom": "As101", "place": "0.7 Å into the GaAs from interface 1", "bonds_angstrom": {"H106": 1.553, "Ga93": 2.47, "Ga94": 2.524}, "bond_angles_degrees": [92, 95, 103], "iao_charge": -0.08, "As 3d shift, eV": {"HSE06": 0.25, "r²SCAN": 0.25, "PBEsol": 0.19}, "parts_of_PBEsol's_shift_eV": {"initial_state": -0.03, "final_state": 0.22}}, {"atom": "Al134", "place": "2.3 Å into the amorphous Al₂O₃ from interface 1", "bonds_angstrom": {"O183": 1.754, "O201": 1.773, "O112": 1.792, "O188": 1.802}, "iao_charge": 1.35, "Al 2p shift, eV": {"HSE06": 0.12, "r²SCAN": 0.1, "PBEsol": 0.08}, "parts_of_PBEsol's_shift_eV": {"initial_state": 0.29, "final_state": -0.21}}], "with_the_defect": [{"charge": "0", "net_spin_moment_mu_B": 0, "Fermi levels at which our DFT code's HSE06 has it lowest of the charges that stayed at the defect, in eV over the valence edge of GaAs where that layer comes nearest, in a gap of 1.25 eV": [0.0, 1.25], "place": "0.5 Å into the GaAs from interface 1", "new_bonds_angstrom": {"As101–As104": 2.52, "Al134–Cl243": 2.32}, "atoms_with_a_hole": [{"atom": "Cl243", "which": "added", "place": "0.2 Å into the GaAs from interface 1", "bonds_angstrom": {"Al134": 2.32}, "iao_charge": -0.33, "Cl 2p₃/₂ binding energy from the valence edge of GaAs, eV": {"HSE06": 197.89, "r²SCAN": 198.08, "PBEsol": 198.3}}, {"atom": "As101", "which": "1.5 Å from the defect's centre", "place": "0.8 Å into the GaAs from interface 1", "bonds_angstrom": {"As104": 2.517, "Ga93": 2.518, "Ga94": 2.554}, "bond_angles_degrees": [98, 99, 107], "iao_charge": -0.08, "As 3d shift, eV": {"HSE06": 0.25, "r²SCAN": 0.22, "PBEsol": 0.18}, "parts_of_PBEsol's_shift_eV": {"initial_state": 0.19, "final_state": -0.01}, "change_eV": {"HSE06": 0.0, "r²SCAN": -0.04, "PBEsol": -0.01}, "parts_of_PBEsol's_change_eV": {"initial_state": 0.21, "final_state": -0.22}}, {"atom": "Al134", "which": "bonded to the added Cl", "place": "2.1 Å into the amorphous Al₂O₃ from interface 1", "bonds_angstrom": {"O183": 1.795, "O112": 1.825, "O188": 1.882, "O201": 1.906, "Cl243": 2.32}, "iao_charge": 1.21, "Al 2p shift, eV": {"HSE06": -0.15, "r²SCAN": -0.14, "PBEsol": -0.13}, "parts_of_PBEsol's_shift_eV": {"initial_state": 0.18, "final_state": -0.31}, "change_eV": {"HSE06": -0.27, "r²SCAN": -0.24, "PBEsol": -0.21}, "parts_of_PBEsol's_change_eV": {"initial_state": -0.11, "final_state": -0.1}}], "near_atoms_angstrom": {"As101": [1.28, -0.79, -0.31], "Cl243": [-1.28, 0.79, 0.31], "Ga93": [-0.58, -1.5, -1.84], "O188": [-0.88, -1.06, 2.42], "Ga94": [2.24, 1.14, -1.69], "Al144": [0.99, -1.16, 2.64], "Al134": [-1.76, 0.59, 2.57], "O237": [1.97, 0.34, 2.83], "O112": [-0.73, 2.08, 2.75], "Al242": [-2.0, -2.33, 1.75], "As100": [-2.61, -2.36, -0.61], "As82": [-2.03, -0.04, -3.21], "As104": [3.17, -2.42, -0.64], "O186": [2.15, -2.46, 2.41], "Ga90": [-3.55, 1.3, -1.74], "As98": [-2.79, 3.22, -0.3], "O183": [-3.55, 0.73, 2.5], "As97": [-4.48, -0.64, -0.38], "Al140": [3.74, -2.7, 1.69]}, "PBEsol's initial-state changes of the near atoms' lines, with no hole, eV": {"As101 3d": 0.21, "Ga93 2p": -0.02, "O188 1s": -0.4, "Ga94 2p": 0.03, "Al144 2p": -0.26, "Al134 2p": -0.11, "O237 1s": -0.02, "O112 1s": -0.58, "Al242 2p": -0.05, "As100 3d": 0.0, "As82 3d": 0.06, "As104 3d": 1.0, "O186 1s": 0.0, "Ga90 2p": -0.04, "As98 3d": -0.07, "O183 1s": -0.32, "As97 3d": 0.05, "Al140 2p": 0.24}}], "agreement_of_the_functionals_on_the_changes": {"margin": 0.1, "all methods": {"on_each_atom's_sign": {"agree": 1, "disagree": 0, "too_close_to_tell": 1}, "on_each_pair's_order": {"agree": 1, "disagree": 0}}, "r²SCAN against HSE06": {"on_each_atom's_sign": {"agree": 1, "disagree": 0, "too_close_to_tell": 1}, "on_each_pair's_order": {"agree": 1, "disagree": 0}, "mean_difference": -0.005, "mean_absolute_difference_as_percent_of_the_mean_size": 25.9, "mean_absolute_difference_in_changes_between_atoms_as_percent_of_their_mean_size": 25.9}, "PBEsol against HSE06": {"on_each_atom's_sign": {"agree": 1, "disagree": 0, "too_close_to_tell": 1}, "on_each_pair's_order": {"agree": 1, "disagree": 0}, "mean_difference": 0.025, "mean_absolute_difference_as_percent_of_the_mean_size": 25.9, "mean_absolute_difference_in_changes_between_atoms_as_percent_of_their_mean_size": 25.9}}, "median minutes for one hole on 32 CPUs, with each functional starting from the last one's orbitals": {"PBEsol": 4.5, "r²SCAN": 6.5, "HSE06": 32.5}, "run_times": ["single points of the ground state in VASP, in PBEsol, then r²SCAN, then HSE06, 2 runs (242 atoms): 3,991 to 5,485 s each on 32 vCPUs (AMD EPYC).", "single points with a core hole in VASP, in PBEsol, then r²SCAN, then HSE06, 9 runs (242 atoms): 1,793 to 3,765 s each on 32 vCPUs (AMD EPYC, Intel Xeon)."]}